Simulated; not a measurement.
{"formula": "C10H8Br2CdN2", "space_group": "Pban", "property": "spin–orbit splittings at the band edges", "method": {"name": "r²SCAN with spin–orbit coupling", "program": "dft", "known_error": "In our tests on 11 semiconductors with no atom heavier than tellurium, r²SCAN's split-off energies were typically 5% under the measured ones (in Carrier and Wei, arXiv:cond-mat/0403409), while its gaps are usually too narrow, and its spin splittings have had only one test against measurement (Sakano et al., arXiv:1205.3005)."}, "notes": ["The bands, and so the gap, were made self-consistent with spin–orbit coupling, with no atom moved.", "The crystal has an inversion, which with time reversal keeps every level twofold, so no band's spins are split.", "Coordinates of k are in the reciprocal axes of the conventional cell.", "The remaining notes are on the crystal's structure and ground state.", "The gap in r²SCAN+rVV10 is typically 20 to 30% too narrow, by our tests."], "values": {"r²SCAN_gap_without_the_coupling_eV": 2.55, "r²SCAN_gap_with_the_coupling_eV": 2.51, "valence_top_at": "Γ", "conduction_bottom_at": "zone-boundary point k = (0, 0, 0.5)", "valence_spin_splitting_meV": 0, "valence_spin_splitting_coefficient_α_eV_Å": 0, "conduction_spin_splitting_meV": 0, "conduction_spin_splitting_coefficient_α_eV_Å": 0}, "structure": {"origin_choice": 2, "cell": {"a": 11.761, "b": 12.486, "c": 3.859}, "sites": [["N", "4g", 0.0502, 0.25, 0], ["H", "8m", 0.0421, 0.0906, 0.1342], ["H", "8m", 0.1682, 0.5829, 0.1413], ["Cd", "2a", 0.25, 0.25, 0], ["C", "4g", 0.6874, 0.25, 0], ["C", "8m", 0.0083, 0.6608, 0.0724], ["C", "8m", 0.1258, 0.6571, 0.0747], ["Br", "4j", 0.25, 0.09, 0.5]], "relaxed_in": "r²SCAN+rVV10", "starting_structure": "a measured one from the Crystallography Open Database"}, "ground_state": {"method": "r²SCAN+rVV10", "program": "dft", "energy_above_hull_meV_per_atom": 190, "magnetic_order": "none"}, "notes_on_the_results": {"notes": ["Without the coupling, neither edge is a threefold level that lies clear of the other bands, so no split-off energy is given."]}, "run_times": {"this_property": ["r²SCAN single point (46 atoms, 20 k-points): 12 s on 4 vCPUs (AMD EPYC).", "r²SCAN single point (46 atoms, 84 k-points): 16 s on 16 vCPUs (AMD EPYC).", "r²SCAN single point with band energies, 2 runs (46 atoms, 20 k-points): 10 s (bands at 8 k-points) and 21 s (bands at 59 k-points) on 16 vCPUs (AMD EPYC).", "r²SCAN+SOC single point with band energies (46 atoms, 20 k-points, with a search for the band edges over many further k-points): 26 s on 16 vCPUs (AMD EPYC).", "Together these used 20 vCPU-minutes."]}}